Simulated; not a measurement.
{"formula": "BaSr2Pd", "space_group": "Pnna", "property": "plasma frequency and Fermi velocity", "method": {"name": "r²SCAN", "program": "The DFT code and BoltzTraP2 26.3.1", "known_error": "In our tests on 28 metals, its plasma frequencies missed the measured ones by 13% in the median and were mostly too high, most of all in the magnets Fe and FeSn, at 1.7 and 2.6 times the measured."}, "notes": ["BoltzTraP2 interpolated the bands from 891 irreducible k-points. The sums over the Fermi surface are at 300 K, without spin–orbit coupling. The plasma frequency is Drude's, unscreened. All electrons are taken to have one mean free path λ, which isn't calculated. Correlations that make electrons heavier are left out."], "values": {"plasma_frequency_eV": 1.29, "rms_fermi_velocity_1e5_m_per_s": 2.54, "resistivity_times_mean_free_path_1e-16_ohm_m2": 83.1, "lowest_plasma_frequency_eV": 1.16, "highest_plasma_frequency_eV": 1.46, "resistivity_times_mean_free_path_along_best_axis_1e-16_ohm_m2": 59.4, "resistivity_times_mean_free_path_along_worst_axis_1e-16_ohm_m2": 106}, "structure": {"cell": {"a": 7.67, "b": 7.306, "c": 13.289}, "sites": [["Ba", "4d", 0.0823, 0.25, 0.25], ["Sr", "8e", 0.0774, 0.2352, 0.5757], ["Pd", "4c", 0.25, 0, 0.4141]], "relaxed_in": "r²SCAN", "starting_structure": "a calculated one from the Alexandria database"}, "ground_state": {"method": "r²SCAN", "program": "dft", "energy_above_hull_meV_per_atom": 15, "magnetic_order": "none"}, "notes_on_the_results": {"notes": ["The plasma frequency is 1.46 eV along b, 1.22 along c and 1.16 along a, with a root mean square of 1.29. On their own k-mesh, these sums have 0.46 states per eV and atom at the Fermi level.", "The resistivity times λ is 59.4 × 10⁻¹⁶ Ω m² along b, 101 along c and 106 along a, with a harmonic mean of 83.1."]}, "run_times": {"this_property": ["r²SCAN single point with band energies, 9 runs (16 atoms, 64 k-points): from 16 s (bands at 27 k-points) to 3.2 min (bands at 891 k-points) on 16 vCPUs, summing to 14 min.", "BoltzTraP2, band interpolation and Boltzmann transport, 5 runs (16 atoms, 10 bands): from 2 s (27 irreducible k-points) to 7 s (891 irreducible k-points) on 4 vCPUs (AMD EPYC), summing to 17 s.", "Together these used 3.6 vCPU-hours."]}}